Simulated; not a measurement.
{"material": "amorphous SiO₂/largely crystalline HfO₂ with an oxide layer of 75% Ge and 25% Zr", "family": "dipole layers between amorphous silica and largely crystalline hafnia", "design": {"dopant": "Zr", "codopant": "Ge", "share": 75}, "added_cations_1e14_per_cm2": {"Ge": 5.44, "Zr": 1.81}, "method": "Learned potentials made this structure. NEP89 quenched the two films, and PET-MAD relaxed them, and then, with every mass set to 25 u, melted the middle of the stack at 5000 K, held it at 3200 K for 4.5 ps, cooled it to 1400 K in 9 ps and then to 100 K, and relaxed it. r²SCAN at 500 eV (PAW, Γ point, dipole correction) then relaxed it for up to 12 steps, towards 0.12 eV/Å. Atoms tagged 0 stayed where the potentials put them, and those tagged 2 moved as one body. The undoped stacks' and crystalline oxides' values were calculated beforehand in the DFT code, with the same PAW files. A threshold shift is the vacuum step of a blank, which is the same stack with a layer of HfO₂, less this stack's.", "check_against_measurements": "This method missed its check: for six elements, differences between mean shifts were 0.32 V off, where 0.25 was allowed and predicting no change gives 0.44. That supports a large change's direction, and not its size. The other quantities are unchecked. No measured shift was compared for Ge. No measured shift was compared for Zr.", "limits": "There is no silicon channel, gate metal or fixed charge, and the layer was put at the interface by hand. The potentials have no explicit long-range electrostatics. PET-MAD's energies favour large dipoles more than r²SCAN's do, so it probably exaggerates differences between layers. The slab's free faces can set its gap. The melt's height is fixed by an assumed volume for each oxide, which the added thickness mostly repeats.", "note": "This is one small glass. Its step scatters from glass to glass by 0.6 to 1.2 V, depending on the layer, so only the mean of many is a prediction. A state's shares are as the DFT code divides it among the atoms, and another division would give other shares.", "zero_of_the_shifts": "The blank only adds HfO₂ to HfO₂, which should shift nothing, yet its vacuum step lies 0.26 ± 0.05 V from that of the stack with no layer, for an unknown cause. So the zero of these shifts is unsure by about that much, and those from the blank were mostly more negative than the measured ones. This layer's mean shift is negative from the blank and positive from the stack with no layer, so the calculation doesn't show which way it moves a threshold.", "threshold_shift_of_all_cells_V": {"mean": -0.076, "standard_error": 0.07, "cells": 124, "mean_from_the_stack_with_no_layer": 0.179}, "r2SCAN": {"vacuum_step_hafnia_less_silica_eV": -1.064, "slab_gap_eV": 3.9, "highest_filled_state_shares": {"O": 0.96, "Si": 0.0, "Hf": 0.04, "Ge": 0.0, "Zr": 0.0}, "lowest_empty_state_shares": {"O": 0.54, "Si": 0.03, "Hf": 0.08, "Ge": 0.19, "Zr": 0.16}, "threshold_shift_V": -0.554, "largest_force_left_eV_per_angstrom": 0.103, "dopants": {"Ge": {"effective_coordination_number": 4.28, "oxygen_bond_angstrom": 1.781, "share_of_its_oxygens_on_Si": 0.36, "share_of_its_oxygens_on_Hf": 0.5}, "Zr": {"effective_coordination_number": 4.54, "oxygen_bond_angstrom": 2.052, "share_of_its_oxygens_on_Si": 0.2, "share_of_its_oxygens_on_Hf": 0.8}}, "Si_O_Si_bridges": 41, "oxygens_on_one_Si": 14, "O_O_bonds": 0}, "structure_from_the_learned_potentials": {"cell_angstrom": [10.5, 10.5, 30.0], "elements": "O O O O O O Si Si O Si Si O Si Si O O O Si O O O O O Si O Si O O O O O O Si O O Si Si Si O Si O O O O Si O O O Si O O Si Si Si O Si O O O Si O Si O O O Si O O O Si O O O Hf O Hf O O Hf O O O O O Hf Hf O O O O O O Hf O Hf O O O O Hf O O O O O O Hf Hf Hf Hf O O Hf O O O Hf Hf O O O Hf O O O Hf Hf Hf O Hf O O O Hf Hf O O Hf O O O O O Hf Ge Ge O O Ge O O Zr Ge O O Ge O O O O O Zr O Ge O O O O", "tags": "010010110101110000001111100001100101110110010101000011100010001111111111211221122212122212112112111122211112121122222122212122222121121112112111111111111111111111111111", "positions_angstrom": [[6.141, 8.973, 7.787], [0.119, 3.522, 12.673], [9.391, 1.949, 9.547], [10.166, 5.298, 6.741], [0.992, 7.865, 10.416], [6.963, 2.756, 8.899], [8.362, 3.216, 9.681], [2.302, 7.687, 15.338], [1.742, 6.793, 5.969], [4.889, 8.547, 10.68], [8.683, 5.002, 7.347], [7.47, 7.554, 12.983], [9.003, 3.551, 12.746], [1.712, 2.498, 16.795], [5.403, 3.307, 6.942], [3.148, 7.397, 8.146], [1.824, 9.548, 8.47], [3.17, 6.574, 6.741], [3.683, 3.306, 8.919], [4.172, 9.455, 9.536], [2.818, 8.848, 14.26], [8.985, 0.403, 11.621], [10.409, 8.451, 12.835], [3.673, 3.252, 10.57], [4.407, 7.01, 10.57], [0.199, 6.823, 6.491], [8.494, 9.266, 7.063], [4.538, 7.1, 6.012], [6.724, 8.22, 5.492], [4.3, 1.889, 11.278], [2.568, 4.426, 13.451], [7.877, 6.436, 7.126], [0.592, 8.653, 9.057], [2.154, 3.66, 11.037], [10.077, 9.801, 9.54], [9.043, 0.414, 10.006], [0.073, 7.353, 11.65], [4.193, 9.432, 13.643], [7.638, 0.006, 9.301], [7.498, 7.323, 11.368], [0.258, 2.884, 16.222], [3.407, 5.007, 6.993], [8.854, 4.558, 8.92], [0.789, 5.926, 12.057], [5.357, 8.448, 6.43], [8.553, 4.869, 13.628], [4.016, 9.436, 6.772], [5.568, 2.798, 13.429], [8.147, 7.855, 6.281], [7.968, 3.675, 6.661], [6.979, 1.038, 6.954], [7.304, 10.127, 7.775], [5.168, 1.469, 12.619], [5.302, 5.686, 10.396], [5.411, 8.752, 14.517], [4.506, 4.257, 7.908], [0.11, 7.644, 7.893], [5.345, 5.358, 8.822], [6.536, 8.485, 10.718], [3.329, 9.028, 8.22], [9.567, 7.525, 5.513], [6.842, 2.643, 7.289], [8.298, 3.549, 11.279], [0.743, 7.445, 15.004], [4.336, 9.063, 12.091], [8.166, 0.658, 12.986], [4.901, 4.308, 15.415], [7.626, 0.091, 20.441], [9.063, 7.219, 10.997], [1.418, 4.432, 12.278], [3.176, 6.331, 15.347], [4.264, 0.551, 13.645], [10.257, 3.656, 24.507], [3.909, 9.27, 19.484], [9.156, 9.242, 18.069], [10.255, 10.347, 22.981], [5.006, 9.229, 22.694], [6.635, 5.635, 20.818], [4.721, 6.202, 20.164], [5.005, 6.507, 22.495], [5.006, 3.977, 22.685], [6.754, 3.658, 24.504], [2.777, 2.567, 20.411], [8.505, 9.232, 22.688], [4.898, 2.453, 20.627], [6.755, 5.096, 22.975], [10.258, 6.463, 24.446], [10.253, 1.214, 24.458], [6.814, 2.706, 20.948], [1.505, 9.227, 22.689], [10.344, 5.299, 20.915], [0.346, 7.254, 18.371], [1.505, 7.755, 24.078], [3.208, 10.458, 20.9], [9.49, 3.667, 17.589], [8.506, 3.982, 22.692], [5.34, 2.314, 17.022], [4.068, 10.148, 17.53], [9.206, 7.883, 20.392], [7.64, 8.934, 19.439], [5.013, 1.256, 22.497], [8.506, 6.509, 22.492], [3.252, 8.903, 24.508], [6.856, 10.075, 17.726], [2.684, 3.735, 17.16], [1.462, 1.498, 18.137], [1.367, 4.094, 20.294], [1.506, 2.508, 24.083], [8.507, 5.896, 20.222], [5.005, 7.756, 24.081], [1.762, 9.686, 18.947], [0.612, 4.275, 18.53], [10.258, 5.094, 22.975], [3.256, 6.46, 24.45], [1.51, 6.504, 22.492], [10.254, 8.904, 24.505], [3.255, 10.341, 22.98], [1.976, 10.268, 16.92], [6.755, 6.464, 24.449], [6.756, 8.905, 24.507], [8.507, 1.262, 22.497], [1.472, 0.961, 20.205], [1.507, 3.975, 22.688], [0.207, 10.067, 15.83], [3.257, 3.654, 24.505], [3.256, 5.093, 22.975], [8.505, 7.759, 24.077], [5.007, 2.51, 24.079], [3.258, 1.212, 24.45], [8.478, 1.966, 20.308], [1.502, 1.255, 22.5], [5.148, 0.898, 19.424], [2.446, 8.349, 16.769], [6.756, 10.347, 22.982], [6.34, 2.681, 15.241], [2.93, 7.689, 20.136], [8.843, 1.673, 18.033], [8.506, 2.509, 24.084], [5.661, 8.272, 19.827], [0.027, 2.426, 20.53], [6.76, 1.214, 24.457], [8.504, 4.004, 19.33], [9.465, 5.681, 16.513], [0.769, 8.231, 20.051], [9.396, 7.431, 17.379], [3.903, 5.191, 14.248], [8.417, 2.226, 13.528], [8.874, 8.233, 15.8], [5.486, 0.689, 17.697], [6.804, 5.928, 10.933], [6.855, 6.389, 15.427], [4.438, 4.436, 17.479], [10.115, 8.811, 14.564], [7.785, 3.826, 16.084], [4.48, 6.24, 18.198], [6.163, 7.251, 14.076], [2.478, 1.398, 15.881], [8.793, 10.188, 14.159], [7.079, 0.945, 15.622], [5.012, 6.16, 13.295], [6.588, 0.618, 12.502], [8.648, 0.113, 16.591], [8.01, 6.877, 18.415], [8.245, 5.353, 15.288], [4.64, 4.426, 11.137], [4.979, 4.013, 19.363], [3.126, 5.138, 20.861], [0.077, 10.111, 20.815]]}, "structure_after_r2SCAN": {"cell_angstrom": [10.5, 10.5, 30.0], "elements": "O O O O O O Si Si O Si Si O Si Si O O O Si O O O O O Si O Si O O O O O O Si O O Si Si Si O Si O O O O Si O O O Si O O Si Si Si O Si O O O Si O Si O O O Si O O O Si O O O Hf O Hf O O Hf O O O O O Hf Hf O O O O O O Hf O Hf O O O O Hf O O O O O O Hf Hf Hf Hf O O Hf O O O Hf Hf O O O Hf O O O Hf Hf Hf O Hf O O O Hf Hf O O Hf O O O O O Hf Ge Ge O O Ge O O Zr Ge O O Ge O O O O O Zr O Ge O O O O", "tags": "010010110101110000001111100001100101110110010101000011100010001111111111211221122212122212112112111122211112121122222122212122222121121112112111111111111111111111111111", "positions_angstrom": [[6.141, 8.973, 7.787], [-0.037, 3.495, 12.598], [9.391, 1.949, 9.547], [10.166, 5.298, 6.741], [0.911, 7.856, 10.427], [6.963, 2.756, 8.899], [8.351, 3.211, 9.672], [1.943, 7.744, 15.276], [1.742, 6.793, 5.969], [4.816, 8.526, 10.693], [8.683, 5.002, 7.347], [7.29, 7.538, 12.991], [8.851, 3.535, 12.717], [1.197, 2.58, 16.612], [5.403, 3.307, 6.942], [3.148, 7.397, 8.146], [1.824, 9.548, 8.47], [3.17, 6.574, 6.741], [3.683, 3.306, 8.919], [4.172, 9.455, 9.536], [2.579, 8.833, 14.182], [8.848, 0.406, 11.6], [10.161, 8.495, 12.764], [3.52, 3.276, 10.549], [4.314, 7.002, 10.532], [0.199, 6.823, 6.491], [8.494, 9.266, 7.063], [4.538, 7.1, 6.012], [6.724, 8.22, 5.492], [4.071, 1.886, 11.233], [2.358, 4.427, 13.379], [7.877, 6.436, 7.126], [0.592, 8.653, 9.057], [1.989, 3.706, 10.946], [10.077, 9.801, 9.54], [9.035, 0.414, 10.005], [-0.078, 7.366, 11.625], [3.969, 9.433, 13.617], [7.638, 0.006, 9.301], [7.381, 7.296, 11.379], [-0.276, 2.954, 16.077], [3.407, 5.007, 6.993], [8.854, 4.558, 8.92], [0.608, 5.933, 12.031], [5.357, 8.448, 6.43], [8.414, 4.878, 13.564], [4.016, 9.436, 6.772], [5.292, 2.822, 13.376], [8.147, 7.855, 6.281], [7.968, 3.675, 6.661], [6.979, 1.038, 6.954], [7.304, 10.127, 7.775], [4.941, 1.482, 12.567], [5.202, 5.669, 10.402], [5.189, 8.797, 14.52], [4.506, 4.257, 7.908], [0.11, 7.644, 7.893], [5.345, 5.358, 8.822], [6.452, 8.468, 10.717], [3.329, 9.028, 8.22], [9.567, 7.525, 5.513], [6.842, 2.643, 7.289], [8.174, 3.549, 11.241], [0.398, 7.489, 14.909], [4.208, 9.028, 12.084], [7.928, 0.688, 12.896], [4.524, 4.395, 15.361], [6.979, 0.227, 20.277], [8.928, 7.186, 10.957], [1.227, 4.434, 12.204], [2.801, 6.367, 15.32], [4.038, 0.551, 13.582], [9.532, 3.827, 24.382], [3.275, 9.41, 19.404], [8.541, 9.277, 17.921], [9.53, 10.518, 22.857], [4.28, 9.399, 22.569], [5.95, 5.769, 20.696], [4.039, 6.354, 20.062], [4.28, 6.677, 22.37], [4.281, 4.148, 22.56], [6.028, 3.828, 24.379], [2.096, 2.699, 20.327], [7.78, 9.403, 22.564], [4.209, 2.614, 20.523], [6.03, 5.266, 22.85], [9.533, 6.634, 24.322], [9.528, 1.384, 24.334], [6.128, 2.853, 20.807], [0.779, 9.398, 22.565], [9.634, 5.412, 20.791], [-0.218, 7.366, 18.321], [0.779, 7.925, 23.954], [2.51, 10.604, 20.791], [9.002, 3.691, 17.515], [7.781, 4.152, 22.568], [4.87, 2.41, 16.985], [3.514, 10.27, 17.451], [8.551, 7.991, 20.269], [7.02, 9.054, 19.314], [4.288, 1.426, 22.373], [7.78, 6.68, 22.367], [2.527, 9.074, 24.384], [6.295, 10.221, 17.619], [2.156, 3.831, 16.942], [0.933, 1.622, 17.985], [0.711, 4.235, 20.22], [0.78, 2.678, 23.958], [7.82, 5.988, 20.071], [4.28, 7.927, 23.956], [1.132, 9.797, 18.835], [0.09, 4.393, 18.42], [9.532, 5.264, 22.85], [2.531, 6.631, 24.326], [0.785, 6.675, 22.368], [9.528, 9.075, 24.381], [2.53, 10.512, 22.856], [1.462, 10.351, 16.826], [6.03, 6.634, 24.325], [6.031, 9.076, 24.382], [7.781, 1.432, 22.373], [0.801, 1.096, 20.053], [0.782, 4.145, 22.564], [-0.269, 10.078, 15.753], [2.532, 3.825, 24.381], [2.531, 5.264, 22.851], [7.779, 7.93, 23.952], [4.282, 2.68, 23.955], [2.533, 1.383, 24.325], [7.804, 2.098, 20.198], [0.776, 1.425, 22.376], [4.493, 1.013, 19.384], [2.005, 8.442, 16.695], [6.03, 10.518, 22.858], [5.896, 2.75, 15.238], [2.307, 7.846, 20.094], [8.313, 1.713, 17.931], [7.781, 2.68, 23.959], [5.036, 8.416, 19.709], [-0.649, 2.554, 20.373], [6.035, 1.385, 24.333], [7.868, 4.102, 19.168], [9.042, 5.713, 16.497], [0.125, 8.36, 19.99], [8.852, 7.472, 17.29], [3.598, 5.309, 14.18], [8.258, 2.212, 13.457], [8.449, 8.173, 15.65], [4.917, 0.805, 17.68], [6.677, 5.896, 10.998], [6.516, 6.323, 15.332], [3.852, 4.629, 17.359], [9.714, 8.809, 14.488], [7.43, 3.828, 15.945], [3.836, 6.419, 18.098], [5.917, 7.302, 14.031], [1.946, 1.451, 15.726], [8.399, 10.153, 14.066], [6.647, 1.003, 15.453], [4.688, 6.299, 13.24], [6.369, 0.679, 12.368], [8.149, 0.194, 16.484], [7.414, 6.936, 18.267], [7.948, 5.351, 15.178], [4.483, 4.44, 11.133], [4.278, 4.179, 19.257], [2.436, 5.292, 20.75], [-0.603, 10.253, 20.676]]}, "run_times": ["melt and quench of 2 cells with the learned potential PET-MAD, 64 runs (168 atoms): 2,061 to 5,232 s each on 4 vCPUs (AMD EPYC, Intel Xeon).", "r²SCAN relaxation, 128 runs (168 atoms): 105 to 713 s each on 16 vCPUs (AMD EPYC, Intel Xeon).", "HSE06 single point, 3 runs (168 atoms): 410 to 518 s each on 16 vCPUs (AMD EPYC)."]}